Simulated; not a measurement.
{"formula": "Sc4Ru3Ga", "space_group": "R-3m", "property": "optical response and colour of a metal", "method": {"name": "r²SCAN", "program": "dft", "known_error": "In our tests on 21 metals, its reflectance near 633 nm missed the measured one by 4 percentage points in the median, but by 19 to 28 in copper, TiN and AuAl₂, and in an earlier test by 38 in VN."}, "notes": ["The spectrum is that of independent particles, without local fields or spin–orbit coupling. The free electrons' damping isn't calculated, but taken as 0.1 eV. The transitions between bands are smeared by 0.1 eV, and their lifetimes, which would smooth peaks and dips, are left out.", "A reflectance is a flat surface's at normal incidence, and the colour is that of its mirror reflection in daylight. They and ε are means over polarisations. The film is free-standing and has that mean ε, and the sunlight is AM1.5G. The sphere is far smaller than the wavelength, and a value for a range is a mean over photon energy. The dip is the lowest clear local minimum from 390 to 750 nm, and its place is only rough.", "The lowest plasmon is taken as the first energy at which ε₁ rises through zero with an ε₂ under 2, or under 5 if that zero is sharp. The strongest peak of energy loss can lie far higher. Over 8 eV ε₁ often grazes zero, so the plasmon can be many eV wide, and another zero could have counted. Its energy hasn't been tested against measurement."], "structure": {"cell": {"a": 4.561, "c": 22.357}, "sites": [["Sc", "6c", 0, 0, 0.1206], ["Sc", "6c", 0, 0, 0.3717], ["Ru", "3a", 0, 0, 0], ["Ru", "6c", 0, 0, 0.2479], ["Ga", "3b", 0, 0, 0.5]], "relaxed_in": "r²SCAN", "starting_structure": "a calculated one from the Alexandria database"}, "values": {"unscreened_plasma_energy_of_free_electrons_eV": 3.88, "least_unscreened_plasma_energy_over_polarisations_eV": 3.8, "polarisation_of_plasmon_and_onset": "none, as they are those of the mean ε", "lowest_plasmon_eV": 13.16, "interband_onset_eV": null, "reflectance_percent": {"450 nm": 41, "550 nm": 41, "633 nm": 50, "650 nm": 51}, "permittivity_at_633_nm": {"ε1": -1.5, "ε2": 14}, "dip_in_reflectance": {"wavelength_nm": 430, "reflectance_percent": 39}, "interband_ε2": {"0.5 eV": 92, "0.75 eV": 67, "1 eV": 39, "1.25 eV": 26, "1.5 eV": 20, "2 eV": 13, "3 eV": 13, "5 eV": 11}, "plasmonic_quality_−ε1/ε2_at_633_nm": 0.11, "colour_CIELAB": {"L*": 72, "a*": 3, "b*": 3, "C*": 4}, "sunlight_absorbed_by_an_opaque_piece_percent": 43, "daylight_through_a_10_nm_film_percent": 34, "width_of_hyperbolic_range_eV": 0.0, "absorption_of_a_small_sphere_in_water_um2_per_um3": {"400 to 700 nm": 15, "700 to 1350 nm": 5.9}, "mean_interband_ε2_from_800_to_2500_nm": 45}, "ground_state": {"method": "r²SCAN", "program": "dft", "energy_above_hull_meV_per_atom": 7, "magnetic_order": "none"}, "notes_on_the_results": {"notes": ["The free electrons' plasma energy is 3.88 eV (3.9 across c and 3.8 along c). The mean ε₁ first rises through zero at 2.06 eV, but with an ε₂ of 13 that is too damped to count as a plasmon. The lowest zero that is sharp, or has little loss, is the plasmon at 13.16 eV.", "Up to 8 eV, the mean ε₂ of the transitions between bands has a local peak of 19 at 3.8 eV. It is already over 1 at 0.3 eV, the lowest energy that is looked at, so no onset is given. A clear window, in which it stays under 1 just above the plasmon, is looked for only where the plasmon lies under 5 eV.", "Between 0.5 and 5 eV, a small sphere of it in water absorbs with its most prominent peak at 2.76 eV, where its cross-section for each volume is 17 μm² per μm³ and ε is 3.4 + 11i for the polarisation that absorbs most. By 5 eV that cross-section has risen further, to 50. The sphere's plasmon needs ε₁ near −3.5 and a small ε₂.", "From 3.84 eV to 4.04 eV, ε₁ is negative for one polarisation and positive for another, and that is the widest of several such stretches. But to count as hyperbolic it has to be larger in size than ε₂ in both, and no such range is 0.05 eV wide. Within that stretch it comes nearest at 3.97 eV, where ε is −1.2 + 18i across c and 1.3 + 19i along c."]}, "run_times": {"this_property": ["r²SCAN single point with independent-particle optics (8 atoms, 500 k-points, 76 empty bands): 32 min on 4 vCPUs (AMD EPYC)."]}}